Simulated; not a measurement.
{"formula": "Cu2HgSiS4", "space_group": "Pmn2_1", "property": "infrared spectrum", "method": {"name": "r²SCAN, from the harmonic vibrations at Γ and the Born charges", "program": "dft", "known_error": "In our tests of r²SCAN on 200 measured infrared and Raman lines of 41 crystals, half of the frequencies were within 1.6% and nine in ten within 7%, soft ones worst, but no intensity was compared with a measurement."}, "notes": ["By symmetry, the optical modes are 10A2, seen in Raman spectra alone; and 13A1 + 9B1 + 13B2, seen in both Raman and infrared spectra.", "The lines are at their harmonic, transverse frequencies. Stability away from Γ wasn't calculated. Only some are described one by one, mostly the strongest. Intensities are areas, averaged over directions and for a mole of the formula as it's written. A relative one has the largest as 100, and is null where symmetry forbids the line. Brackets give the direction of the field that is absorbed. Only the main shares of the kinetic energy are given. A line with no motion named may still stretch bonds.", "The values leave out spin–orbit coupling.", "The remaining notes are on the crystal's structure and ground state.", "r²SCAN puts Cu's and Ag's filled d levels too high, so such a compound's gap is typically 0.6 to 1.1 eV too narrow, and can close."], "values": {"infrared_active_lines": 35, "strongest_line_cm-1": 480, "its_intensity_km_per_mol": 671, "total_intensity_km_per_mol": 2416, "highest_polar_longitudinal_frequency_cm-1": 531, "lines": [{"frequency_cm-1": 33, "symmetry": "A2", "relative_intensity": null, "raman_active": true, "kinetic_energy": "Hg 89%"}, {"frequency_cm-1": 154, "symmetry": "B2 (∥ b)", "relative_intensity": 12, "raman_active": true, "kinetic_energy": "Cu 42%, S 42%", "motion": "stretches Cu–S"}, {"frequency_cm-1": 155, "symmetry": "B1 (∥ a)", "relative_intensity": 20, "raman_active": true, "kinetic_energy": "S 46%, Cu 29%, Si 18%"}, {"frequency_cm-1": 176, "symmetry": "A1 (∥ c)", "relative_intensity": 11, "raman_active": true, "kinetic_energy": "Cu 43%, S 40%, Si 15%", "motion": "stretches Cu–S"}, {"frequency_cm-1": 290, "symmetry": "A1 (∥ c)", "relative_intensity": 17, "raman_active": true, "kinetic_energy": "S 84%"}, {"frequency_cm-1": 479, "symmetry": "A1 (∥ c)", "relative_intensity": 70, "raman_active": true, "kinetic_energy": "Si 60%, S 40%", "motion": "stretches Si–S"}, {"frequency_cm-1": 480, "symmetry": "B1 (∥ a)", "relative_intensity": 100, "raman_active": true, "kinetic_energy": "Si 61%, S 39%", "motion": "stretches Si–S"}, {"frequency_cm-1": 491, "symmetry": "B2 (∥ b)", "relative_intensity": 21, "raman_active": true, "kinetic_energy": "Si 63%, S 37%", "motion": "stretches Si–S"}, {"frequency_cm-1": 492, "symmetry": "A1 (∥ c)", "relative_intensity": 21, "raman_active": true, "kinetic_energy": "Si 61%, S 38%", "motion": "stretches Si–S"}, {"frequency_cm-1": 518, "symmetry": "B2 (∥ b)", "relative_intensity": 38, "raman_active": true, "kinetic_energy": "Si 61%, S 39%", "motion": "stretches Si–S"}], "all_absorbing_lines_cm-1": [41, 42, 50, 64, 64, 79, 90, 106, 112, 114, 125, 154, 155, 176, 183, 205, 225, 244, 245, 271, 273, 276, 277, 286, 290, 298, 300, 307, 375, 381, 479, 480, 491, 492, 518], "their_relative_intensities": [0, 3, 0, 1, 2, 0, 1, 0, 0, 0, 0, 12, 20, 11, 2, 0, 2, 1, 6, 1, 2, 3, 5, 11, 17, 5, 1, 0, 3, 0, 70, 100, 21, 21, 38]}, "structure": {"cell": {"a": 7.611, "b": 6.447, "c": 6.267}, "sites": [["Cu", "4b", 0.2489, 0.1734, 0], ["Hg", "2a", 0, 0.3479, 0.4949], ["Si", "2a", 0, 0.6812, 0.0056], ["S", "2a", 0, 0.3575, 0.0894], ["S", "2a", 0, 0.7117, 0.6648], ["S", "4b", 0.2228, 0.8407, 0.1362]], "relaxed_in": "r²SCAN", "starting_structure": "a calculated one from the Materials Project"}, "ground_state": {"method": "r²SCAN", "program": "dft", "energy_above_hull_meV_per_atom": 0, "magnetic_order": "none"}, "notes_on_the_results": {"notes": ["The Born charges, as means over directions and each element's atoms, are 0.72 for Cu, 2.60 for Hg, 2.92 for Si and −1.74 for S."]}, "run_times": {"this_property": ["r²SCAN DFPT Γ-point phonons, permittivity and Born charges with their ground state (16 atoms, 120 k-points, 1,200-point k-mesh for the field's response in a reduced basis): 18 min on 16 vCPUs (AMD EPYC)."]}}